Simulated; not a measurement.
{"formula": "AgGaS2", "space_group": "I-42d", "property": "a calculation that gave no result", "of": "the optical frequencies, with the atoms that move in each", "method": {"name": "lattice dynamics at Γ, starting from the crystal as relaxed in MS2", "program": "VASP 6.6.1", "in_general": "The harmonic frequencies at the zone centre of the primitive cell are calculated in the ground state's own method and magnetic order, for a metal or an insulator. They leave out the longitudinal shift, anharmonicity and the rest of the zone, so they can't show that a crystal is stable. Against 15 or more crystals' measurements, r²SCAN's and HSE06's highest frequency was typically 2 or 3% off, more if soft. Our DFT code gives the force constants, or VASP the forces on displaced atoms, from which our own scripts take them. The scripts impose the crystal's symmetry and the acoustic sum rule, and find the modes."}, "notes": ["Its times may leave out other runs that it had begun."], "structure": {"cell": {"a": 5.753, "c": 10.404}, "sites": [["Ag", "4a", 0, 0, 0], ["Ga", "4b", 0, 0, 0.5], ["S", "8d", 0.2887, 0.25, 0.125]], "relaxed_in": "MS2", "starting_structure": "a measured one from the Crystallography Open Database"}, "notes_on_the_results": {"notes": ["VASP's forces in the displaced cells contradict one another, since two force constants that have to be equal differ by 0.91 eV/Å²."]}, "run_times": {"this_calculation": ["VASP, MS2 forces in one displaced cell for Γ phonons, 7 runs (8 atoms, 147 k-points): 2.6 to 6.5 min each on 16 vCPUs (AMD EPYC), summing to 30 min."]}}